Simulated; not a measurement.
{"formula": "Cs3Ta2OCl10", "space_group": "I4/mmm", "property": "Bader charges", "method": {"name": "r²SCAN+rVV10, with Bader's analysis of the density", "program": "our DFT code", "known_error": "In our tests on over 100 crystals, our DFT code's and VASP's mean charges of an element differed by 0.01 e in the median, and by about 0.3 e at most, in perchlorates, where our DFT code's match a calculation with all the electrons."}, "notes": ["Sites are numbered by element in the order of the structure's list, and are given only where an element's atoms differ by 0.05 e or more.", "A Bader charge is not an oxidation state: in a salt it's usually smaller, and in an alloy it also counts how the atoms share the space.", "Our own script averages the atoms' charges, and gives any maximum of the density on a bond between two like atoms of a non-metal or metalloid to those atoms.", "The values leave out spin–orbit coupling.", "The remaining notes are on the crystal's structure and ground state.", "r²SCAN+rVV10 can choose the wrong magnetic order, or give one to a crystal that really has none."], "caution": "The crystal's structure or ground state is in some doubt; see the notes after the results.", "structure": {"cell": {"a": 7.372, "c": 17.832}, "sites": [["Cs", "2a", 0, 0, 0], ["Cs", "4d", 0, 0.5, 0.25], ["Ta", "4e", 0, 0, 0.3944], ["O", "2b", 0, 0, 0.5], ["Cl", "4e", 0, 0, 0.2549], ["Cl", "16m", 0.2296, 0.2296, 0.3886]], "relaxed_in": "r²SCAN+rVV10", "starting_structure": "a calculated one, made by putting other elements into a structure from the Materials Project or the Crystallography Open Database and relaxing it with the learned potential PET-OMat"}, "values": {"mean_charges_e": {"Cs": 0.89, "Ta": 2.56, "O": -1.11, "Cl": -0.67}, "charges_of_unlike_sites_e": {"Cl1": -0.72, "Cl2": -0.65}, "mean_basin_volumes_Å3": {"Cs": 36.1, "Ta": 11.1, "O": 15.0, "Cl": 31.7}}, "ground_state": {"method": "r²SCAN+rVV10", "program": "our DFT code", "energy_above_hull_meV_per_atom": 1, "magnetic_order": "ferromagnetic", "kind_of_order_is_decided_in_this_method": false}, "notes_on_the_results": {"notes": ["The basins leave out 4% of the cell, where the density is under 0.001 electrons per bohr³.", "The remaining notes are on the crystal's structure and ground state.", "The magnetic order is undecided, since the lowest states are too close to rank with confidence.", "In r²SCAN+rVV10, a gap as narrow as this crystal's is often half the real one, or less."]}, "run_times": {"this_property": ["Our DFT code, r²SCAN+rVV10 single point with Bader charges (16 atoms, 75 k-points, spin-polarised): 21 s on 16 vCPUs (AMD EPYC)."]}}